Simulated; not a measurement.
{"formula": "Tl6SI4", "space_group": "P4/mnc", "property": "the gap in a hybrid made for molecules, with unscreened exchange at long range", "method": {"name": "a long-range corrected hybrid, starting from the crystal as relaxed in r²SCAN+rVV10", "program": "dft", "settings": {"hybrid": "CAM-B3LYP"}, "run_in": "CAM-B3LYP", "as_run": ["The DFT code calculated the crystal as relaxed in r²SCAN+rVV10, with no atom moved, in CAM-B3LYP, which has 19% exact exchange at short range and 65% at long range, with parameters fitted to molecules."], "in_general": "CAM-B3LYP (Yanai et al., 2004) and LC-ωPBE (Vydrov and Scuseria, 2006) lack a crystal's screening. Spin–orbit coupling and zero-point motion are left out. Allowing for those, in our tests CAM-B3LYP's gaps were 1 to 3 eV too wide in semiconductors and main-group oxides, and LC-ωPBE's 4 to 5, reaching 5 and 7 with partly filled d shells. CAM-B3LYP was within about 1 eV in alkali halides and alkaline-earth fluorides. The DFT code gives the levels and the moments. Our own scripts find the band edges, taking levels between the k-mesh's points from a like hybrid of shorter range.", "caveats": ["Spin–orbit coupling, which is left out, may narrow this gap. In our tests on 202 insulators with thallium, pooled over methods from PBE and r²SCAN to hybrids and G₀W₀, it took 0.15 eV off the gap in the median, and up to 1.0."]}, "notes": ["The DFT code calculated the crystal as relaxed in r²SCAN+rVV10, with no atom moved, in CAM-B3LYP, which has 19% exact exchange at short range and 65% at long range, with parameters fitted to molecules."], "structure": {"cell": {"a": 9.123, "c": 9.635}, "sites": [["Tl", "4e", 0, 0, 0.2999], ["Tl", "8h", 0.1086, 0.3106, 0], ["S", "2a", 0, 0, 0], ["I", "8g", 0.1623, 0.6623, 0.25]], "relaxed_in": "r²SCAN+rVV10", "starting_structure": "a measured one from the Crystallography Open Database"}, "values": {"band_gap_by_CAM-B3LYP_in_eV": 4.41}, "notes_on_the_results": {"notes": ["Band gap (CAM-B3LYP): 4.41 eV, direct, at Γ. Spin–orbit coupling, which is left out, may narrow this gap. In our tests on 202 insulators with thallium, pooled over methods from PBE and r²SCAN to hybrids and G₀W₀, it took 0.15 eV off the gap in the median, and up to 1.0. r²SCAN+rVV10's own gap is 1.75 eV, and direct."]}, "run_times": {"this_calculation": ["CAM-B3LYP single point (22 atoms, 3×3×3 k-mesh): 96 s on 32 vCPUs (AMD EPYC).", "The DFT code, double-range-separated hybrid single point with band energies (22 atoms, 3×3×3 k-mesh, bands at 2 k-points): 99 s on 32 vCPUs (AMD EPYC).", "Together these used 1.7 vCPU-hours."]}}